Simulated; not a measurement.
{"formula": "SrEu2SbBr3", "space_group": "P4/mmm", "property": "Mössbauer parameters", "of": {"nucleus": "121Sb"}, "method": {"name": "r²SCAN+rVV10", "program": "dft", "known_error": "In our tests its isomer shifts missed 16 measured ones by 0.5 mm/s on average, and its quadrupole couplings missed 83 measured ones of various elements, three of them Sb's, by 10% in the median."}, "notes": ["The parameters are for atoms at rest. Velocities are for the γ ray of 37.13 keV. The coupling is eQVzz, for the ground level's tabulated quadrupole moment Q of −543 mb (Stone, IAEA, INDC(NDS)-0833, 2021).", "The hyperfine field rests on the calculated magnetic order, leaves out its orbital and dipolar parts, and isn't given as a value. At Sb in Pd₂MnSb it was 15% too large (Phys. Rev. C 13, OSTI 7362589).", "The isomer shift is against InSb, from the density at the nucleus by a straight line that is fitted to the measured shifts of 16 sites. In our tests that line put InSb itself at +0.47 mm/s, and not at zero. How well it ranks similar crystals hasn't been tested.", "Spin–orbit coupling is left out, which can move the gradients at and beside Eu and Sb. In our tests it moved some heavy elements' by next to nothing, and Bi's in Bi₂Se₃ by over half.", "The gradients are those of the magnetic state, whose order, uneven filling of the orbitals or slight distortion can give a site a gradient or an asymmetry that the structure's symmetry forbids.", "The remaining notes are on the crystal's structure and ground state.", "r²SCAN can make the volume of a compound of divalent Eu 5% too small."], "caution": "The crystal's structure or ground state is in some doubt; see the notes after the results.", "values": {"sites": {"Sb": {"isomer_shift_mm_per_s": 1.56, "quadrupole_coupling_mm_per_s": -0.31, "Vzz_1e21_V_per_m2": 0.72, "asymmetry": 0, "Vzz_axis": "along c (towards a neighbouring Sr)", "contact_hyperfine_field_T": null}}}, "structure": {"cell": {"a": 6.297, "c": 6.336}, "sites": [["Sr", "1a", 0, 0, 0], ["Eu", "2e", 0, 0.5, 0.5], ["Sb", "1b", 0, 0, 0.5], ["Br", "1d", 0.5, 0.5, 0.5], ["Br", "2f", 0, 0.5, 0]], "relaxed_in": "r²SCAN+rVV10", "starting_structure": "a calculated one from the Open Quantum Materials Database"}, "ground_state": {"method": "r²SCAN+rVV10", "program": "dft", "energy_above_hull_meV_per_atom": 52, "magnetic_order": "ferromagnetic", "kind_of_order_is_decided_in_this_method": false}, "notes_on_the_results": {"notes": ["At Sb the calculation gives a contact hyperfine field of −22.0 T, counted as positive along the crystal's net spin moment.", "By Löwdin's projections, Sb's valence shell holds 1.44 s and 4.07 p electrons, of which the p orbital along the axis of Vzz holds 1.37 electrons, and the two across it 1.35 each on average. These counts move charge from anions to cations, so they compare only between sites with like neighbours, and to about 0.03 electron. In our tests an imbalance of under 0.2 electron followed the gradient poorly. In a few test crystals an s electron was worth about −19 mm/s of shift, and a p electron +1.", "The remaining notes are on the crystal's structure and ground state.", "The magnetic order is undecided, since the lowest states are too close to rank with confidence.", "r²SCAN puts europium's filled 4f states too high, which often closes a gap, and then makes its magnetic order unreliable. In that functional the crystal's electrons nearly fill whole bands, so the real one may well be a semiconductor.", "Spin–orbit coupling takes the ground state's density of states at the Fermi level from 0.02 to 0.10 per eV per atom.", "r²SCAN+rVV10 can choose the wrong magnetic order in a metal."]}, "run_times": {"this_property": ["r²SCAN+rVV10 single point with electric field gradients, 2 runs (7 atoms, spin-polarised): 43 s (686 k-points) and 62 s (1,458 k-points) on 16 vCPUs (Intel Xeon).", "r²SCAN+rVV10 single point (7 atoms, 384 k-points, spin-polarised): 21 s on 16 vCPUs (Intel Xeon).", "Together these used 34 vCPU-minutes."]}}